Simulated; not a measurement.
{"formula": "YFe4B", "space_group": "P6/mmm", "property": "orbital make-up of the electronic states", "method": {"name": "r²SCAN, with Löwdin's projections of the states", "program": "our DFT code", "known_error": "In our tests on 61 crystals, our DFT code and VASP agreed within 0.05 eV on a centre and 1 point on a share nine times in ten, but another choice of orbitals often changes a share by 10 to 60% of itself, and typically moves a centre by 0.1 eV, or by 0.3 for an early metal's d and 0.7 for a metal's p."}, "notes": ["Our DFT code projects the states on free atoms' orbitals, made orthogonal by Löwdin's method, and our own script averages over energy, so counts and shares are approximate.", "A shell's centre is the mean energy of the middle 80% of its filled states, over all its element's atoms, and its marks are the means around their 10% and 90% points. Its count includes its share of the bonds, so a formally empty shell has one too.", "Energies are from the Fermi level, and states are counted down to −12 eV, or −17 for Y 4d and B 2p. A shell may have gaps between its marks, so its centre is a mean and needn't be a level. Weight in a distant band can pull a mark far out, and the centre too.", "Densities of states are of both spins, and are converged to about 5%, except beside narrow peaks and in dips. Those at the Fermi level are averaged over about 0.1 eV, so beside a steep edge they take in its tail.", "The rest of the states lies in shells that aren't named, such as most elements' outer s, or in no orbital, as between the atoms. Most metals' empty p shells aren't projected on, so their neighbours' counts and shares take in part of that weight.", "The d shell of Y is wide enough to take in part of the neighbours' states, so its weight in the filled states and at the Fermi level can be too high.", "The remaining notes are on the crystal's structure and ground state.", "r²SCAN puts the magnetic metals Cr, Fe and Co too low in energy beside many of their compounds, so one that has been made can seem unstable, most of all where that element is among its competing phases.", "r²SCAN can give a metal moments that are too large, or that the real one lacks, and can choose the wrong order."], "structure": {"cell": {"a": 5.077, "c": 7.054}, "sites": [["Y", "1a", 0, 0, 0], ["Y", "1b", 0, 0, 0.5], ["Fe", "2c", "1/3", "2/3", 0], ["Fe", "6i", 0.5, 0, 0.2852], ["B", "2d", "1/3", "2/3", 0.5]], "relaxed_in": "r²SCAN", "starting_structure": "a calculated one from the Open Quantum Materials Database"}, "values": {"filled_shells": {"Y 4d": {"electrons_per_atom": 2.3, "centre_eV": -2.54, "lower_mark_eV": -5.8, "upper_mark_eV": -0.5}, "Fe 3d": {"electrons_per_atom": 6.7, "centre_eV": -2.56, "lower_mark_eV": -4.4, "upper_mark_eV": -0.9}, "B 2p": {"electrons_per_atom": 2.8, "centre_eV": -3.84, "lower_mark_eV": -6.1, "upper_mark_eV": -1.3}}, "states_at_the_fermi_level_per_eV_per_atom": 0.39, "mean_states_per_eV_per_atom_in_ranges_from_the_fermi_level": {"−1.5 to 0 eV": 0.95, "−0.3 to 0 eV": 0.41, "0 to 0.3 eV": 0.54, "0 to 1.5 eV": 0.76}, "shares_at_the_fermi_level_percent": {"Fe 3d": 63, "Y 4d": 12, "B 2p": 9, "the rest": 16}, "states_at_the_fermi_level_per_eV_per_atom_of_its_element": {"Y 4d": 0.28, "Fe 3d": 0.37, "B 2p": 0.22}}, "ground_state": {"method": "r²SCAN", "program": "our DFT code", "energy_above_hull_meV_per_atom": 22, "magnetic_order": "ferromagnetic"}, "notes_on_the_results": {"notes": ["Within 1.5 eV of the Fermi level the density of states, per eV and atom and averaged over about 0.1 eV, is highest (1.75) at −1.30 eV. Within 1.5 eV of the Fermi level it is lowest (0.37) at −0.05 eV."]}, "run_times": {"this_property": ["Our DFT code, r²SCAN single point with density of states (12 atoms, 320 k-points, 2,250-point k-mesh for the density of states, spin-polarised): 41 s on 16 vCPUs (AMD EPYC)."]}}